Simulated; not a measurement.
{"formula": "Sc3AgGa2", "space_group": "P4/mmm", "property": "optical response and colour of a metal", "method": {"name": "r²SCAN", "program": "dft", "known_error": "In our tests on 21 metals, its reflectance near 633 nm missed the measured one by 4 percentage points in the median, but by 19 to 28 in copper, TiN and AuAl₂, and in an earlier test by 38 in VN."}, "notes": ["The spectrum is that of independent particles, without local fields or spin–orbit coupling. The free electrons' damping isn't calculated, but taken as 0.1 eV. The transitions between bands are smeared by 0.1 eV, and their lifetimes, which would smooth peaks and dips, are left out.", "A reflectance is a flat surface's at normal incidence, and the colour is that of its mirror reflection in daylight. They and ε are means over polarisations. The film is free-standing and has that mean ε, and the sunlight is AM1.5G. The sphere is far smaller than the wavelength, and a value for a range is a mean over photon energy.", "The lowest plasmon is taken as the first energy at which ε₁ rises through zero with an ε₂ under 2, or under 5 if that zero is sharp. The strongest peak of energy loss can lie far higher. Over 8 eV ε₁ often grazes zero, so the plasmon can be many eV wide, and another zero could have counted. Its energy hasn't been tested against measurement."], "caution": "The crystal's structure or ground state is in some doubt; see the notes after the results.", "structure": {"cell": {"a": 3.346, "c": 10.238}, "sites": [["Sc", "1a", 0, 0, 0], ["Sc", "2g", 0, 0, 0.3272], ["Ag", "1d", 0.5, 0.5, 0.5], ["Ga", "2h", 0.5, 0.5, 0.1666]], "relaxed_in": "r²SCAN", "starting_structure": "a calculated one from the Alexandria database"}, "values": {"unscreened_plasma_energy_of_free_electrons_eV": 2.89, "least_unscreened_plasma_energy_over_polarisations_eV": 2.62, "polarisation_of_plasmon_and_onset": "across c", "lowest_plasmon_eV": 13.29, "interband_onset_eV": null, "reflectance_percent": {"450 nm": 50, "550 nm": 56, "633 nm": 59, "650 nm": 59}, "permittivity_at_633_nm": {"ε1": -2.8, "ε2": 24}, "interband_ε2": {"0.5 eV": 31, "0.75 eV": 32, "1 eV": 35, "1.25 eV": 34, "1.5 eV": 28, "2 eV": 23, "3 eV": 14, "5 eV": 8.3}, "plasmonic_quality_−ε1/ε2_at_633_nm": 0.11, "colour_CIELAB": {"L*": 79, "a*": 1, "b*": 5, "C*": 5}, "sunlight_absorbed_by_an_opaque_piece_percent": 44, "daylight_through_a_10_nm_film_percent": 24, "width_of_hyperbolic_range_eV": 0.0, "absorption_of_a_small_sphere_in_water_um2_per_um3": {"400 to 700 nm": 16, "700 to 1350 nm": 4.5}, "mean_interband_ε2_from_800_to_2500_nm": 32}, "ground_state": {"method": "r²SCAN", "program": "dft", "energy_above_hull_meV_per_atom": 46, "magnetic_order": "none"}, "notes_on_the_results": {"notes": ["The free electrons' plasma energy is 2.89 eV (3.0 across c and 2.6 along c). The plasmon is given for light polarised across c, where the crystal conducts best. That polarisation's ε₁ first rises through zero at 0.51 eV, but with an ε₂ of 39 that is too damped to count as a plasmon. The lowest zero that is sharp, or has little loss, is the plasmon at 13.29 eV.", "Up to 8 eV, the mean ε₂ of the transitions between bands has local peaks of 37 at 1.0 eV and 11 at 5.5 eV. For light polarised across c, the ε₂ of the transitions between bands is already over 1 at 0.3 eV, the lowest energy that is looked at, so no onset is given. A clear window, in which it stays under 1 just above the plasmon, is looked for only where the plasmon lies under 5 eV.", "The absorption of a small sphere of it in water has no strong, clear peak between 0.5 and 5 eV, but rises to 50 μm² per μm³ by 5 eV. The sphere's plasmon needs ε₁ near −3.5 and a small ε₂.", "From 3.88 eV to 4.31 eV, ε₁ is negative for one polarisation and positive for another, and that is the widest of several such stretches. But to count as hyperbolic it has to be larger in size than ε₂ in both, and no such range is 0.05 eV wide. Within that stretch it comes nearest at 4.13 eV, where ε is −1.0 + 7.4i across c and 1.1 + 7.7i along c.", "The remaining notes are on the crystal's structure and ground state.", "Another structure of this formula, one from Alexandria in space group P-3m1, lies 17 meV per atom below the crystal."]}, "run_times": {"this_property": ["r²SCAN single point with independent-particle optics (6 atoms, 486 k-points, 90 bands, k·p interpolation between the k-points): 44 s on 4 vCPUs (AMD EPYC)."]}}